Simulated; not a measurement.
{"formula": "V4O7", "space_group": "P-1", "property": "relaxed structure and ground state", "method": {"name": "MS2", "program": "VASP 6.6.1", "in_general": "The crystal is relaxed with density functional theory in VASP, a plane-wave PAW code, using MS2, a meta-GGA functional, with spin. DFT starts from a learned potential's guess (PET-MAD or PET-OMat) where that lies near the starting structure, and from the starting structure too where the guess goes far. A few collinear magnetic orders are tried wherever a moment survives, and the relaxation keeps the starting symmetry unless such an order lowers it. All this is at 0 K, for perfectly ordered crystals, without zero-point energy, spin–orbit coupling, a Hubbard U or long-range dispersion forces. VASP gives the energies, forces and stresses, and our own optimiser moves the atoms and the cell, with the stress corrected for the finite cutoff. In our tests, runs on one structure settled in states up to 0.17 eV per atom apart, and volumes were up to 8% too small."}, "values": {"volume_Å3_per_atom": 10.1, "density_g_per_cm3": 4.72, "formation_energy_eV_per_atom": -2.568, "band_gap_eV": 0.27, "least_direct_gap_eV": 0.38, "magnetic_order": "ferromagnetic", "net_spin_moment_μB_per_formula_unit": 6.0, "largest_atomic_spin_moment_μB": 1.38}, "structure": {"cell": {"a": 5.54, "b": 6.82, "c": 6.98, "alpha": 63.45, "beta": 71.35, "gamma": 76.4}, "sites": [["V", "2i", 0.1889, 0.0991, 0.2581], ["V", "2i", 0.186, 0.1012, 0.7552], ["V", "2i", 0.2754, 0.6327, 0.5917], ["V", "2i", 0.2807, 0.6287, 0.0869], ["O", "2i", 0.0297, 0.169, 0.0161], ["O", "2i", 0.0842, 0.3999, 0.2536], ["O", "2i", 0.1659, 0.7755, 0.3004], ["O", "2i", 0.2032, 0.942, 0.5725], ["O", "2i", 0.3592, 0.3299, 0.5928], ["O", "2i", 0.4028, 0.5234, 0.8508], ["O", "2i", 0.4544, 0.8905, 0.8703]], "relaxed_in": "MS2", "starting_structure": "a measured one from the Crystallography Open Database", "before_relaxation": {"space_group": "P-1", "cell": {"a": 5.514, "b": 6.797, "c": 7.004, "alpha": 63.97, "beta": 70.7, "gamma": 75.46}, "sites": [["V", "2i", 0.1816, 0.0997, 0.2593], ["V", "2i", 0.1856, 0.104, 0.7573], ["V", "2i", 0.2655, 0.6385, 0.5852], ["V", "2i", 0.296, 0.6242, 0.0789], ["O", "2i", 0.0247, 0.1714, 0.0194], ["O", "2i", 0.092, 0.4056, 0.254], ["O", "2i", 0.1695, 0.7746, 0.2974], ["O", "2i", 0.2045, 0.95, 0.5675], ["O", "2i", 0.3571, 0.328, 0.5918], ["O", "2i", 0.3945, 0.5276, 0.8405], ["O", "2i", 0.4582, 0.8896, 0.8714]]}}, "measured": ["Measured at an unlisted temperature: a = 5.514 Å, b = 6.797 Å, c = 7.004 Å, α = 63.97°, β = 70.70° and γ = 75.46° (Marezio et al., Journal of Solid State Chemistry 6, 419, 1973; COD 1528718). The relaxed volume is 0.6% larger. In the measured cell, the relaxed fractional coordinates put every atom within 0.10 Å of its measured place."], "notes_on_the_results": {"notes": ["Relaxed V₄O₇: space group P-1, 22 atoms in the primitive cell, 10.10 Å³ per atom, 4.72 g/cm³", "Neighbours: V1 and V3 have 6 O at 1.89 to 2.13 Å [VO₆ octahedron, uneven bonds, angles 77 to 106°]. V2 and V4 have 6 O at 1.75 to 2.14 Å [VO₆ octahedron, uneven bonds, angles 76 to 109°]. O1 and O3 have 4 V at 1.96 to 2.14 Å. O2, O6 and O7 have 3 V at 1.83 to 1.98 Å. O4 has 4 V (2 at 1.98, 1 at 2.00 and 1 at 2.13 Å). O5 has 3 V (1 at 1.75, 1 at 2.00 and 1 at 2.03 Å). The shortest V–V distance is 2.79 Å.", "Formation energy: −2.568 eV per atom, from bcc V (space group Im-3m) and O₂ molecules.", "Magnetism: ferromagnetic, with a net moment of 6.00 μB per formula unit (μ₀M = 0.629 T). The moments within atomic spheres, whose radii are about 0.4 of each atom's shortest bond and so grow with it, are V1 1.38, V2 0.88, V3 1.38, V4 0.96, O2 −0.06, O5 −0.07 μB.", "This is the lowest state found from 28 collinear starts. On the structure relaxed from parallel spins, rougher runs with fewer k-points give the states these energies in meV per V, by the share of pairs that are opposed: parallel, 0; all of V1–V2 at 2.79 Å, none of V4–V4 at 2.91 Å, none of V1–V3 at 2.97 Å, none of V3–V3 at 3.00 Å, none of V2–V3 at 3.47 Å, none of V3–V4 at 3.51 Å and none of V1–V4 at 3.71 Å, +5.7; none of V1–V2 at 2.79 Å, all of V4–V4 at 2.91 Å, all of V1–V3 at 2.97 Å, none of V3–V3 at 3.00 Å, none of V2–V3 at 3.47 Å, none of V3–V4 at 3.51 Å and none of V1–V4 at 3.71 Å, +6.5. With each relaxed and with the full k-points, the best other state (none of V1–V2 at 2.79 Å, none of V4–V4 at 2.91 Å, all of V1–V3 at 2.97 Å, none of V3–V3 at 3.00 Å, none of V2–V3 at 3.47 Å, all of V3–V4 at 3.51 Å and all of V1–V4 at 3.71 Å) lies 5.4 meV per V higher. The list leaves out further states, from +6.5 up.", "Band gap (MS2): 0.27 eV, indirect, from the zone-boundary point k = (0, 0, 0.5) to the zone-boundary point k = (0.5, 0, 0). Both edges belong to the majority spin. The least direct gap within one spin is 0.38 eV, at the zone-boundary point k = (0, 0, 0.5). Here k is in the reciprocal axes of the conventional cell."]}, "run_times": {"this_calculation": ["The learned potential PET-OMat, first guess at the structure, which DFT may not use (22 atoms): 8 s on 4 vCPUs (Intel Xeon).", "VASP, MS2 single point, 37 runs (spin-polarised): from 8.4 min (22 atoms, 36 k-points, light settings) to 4.2 h (22 atoms, 96 k-points) on 16 vCPUs, summing to 21 h.", "VASP, MS2 single point (22 atoms, 36 k-points, light settings): 18 min on 4 vCPUs (AMD EPYC).", "VASP, MS2 single point (44 atoms, 48 k-points, spin-polarised): 4.9 h on 32 vCPUs (AMD EPYC).", "The learned potential PET-OMat, finite-difference Hessian to precondition DFT's relaxation, 5 runs: from 13 s (22 atoms) to 16 s (44 atoms) on 4 vCPUs, summing to 71 s.", "VASP, MS2 relaxation, 5 runs (spin-polarised): from 31 min (22 atoms, 48 k-points, 5 steps) to 4.0 h (44 atoms, 36 k-points, 4 steps) on 32 vCPUs, summing to 7.8 h.", "VASP, MS2 single point with band energies (22 atoms, 96 k-points, bands at 360 k-points, spin-polarised): 1.7 h on 32 vCPUs (Intel Xeon).", "Together these used 801 vCPU-hours."]}}